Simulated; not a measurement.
{"material": "amorphous SiO₂/largely crystalline HfO₂ with an oxide layer of 50% La and 50% Na", "family": "dipole layers between amorphous silica and largely crystalline hafnia", "design": {"dopant": "Na", "codopant": "La", "share": 50}, "added_cations_1e14_per_cm2": {"La": 3.63, "Na": 3.63}, "method": "Learned potentials made this structure. NEP89 quenched the two films, and PET-MAD relaxed them, and then, with every mass set to 25 u, melted the middle of the stack at 5000 K, held it at 3200 K for 4.5 ps, cooled it to 1400 K in 9 ps and then to 100 K, and relaxed it. r²SCAN at 500 eV (PAW, Γ point, dipole correction) then relaxed it for up to 12 steps, towards 0.12 eV/Å. Atoms tagged 0 stayed where the potentials put them, and those tagged 2 moved as one body. The undoped stacks' and crystalline oxides' values were calculated beforehand in the DFT code, with the same PAW files. A threshold shift is the vacuum step of a blank, which is the same stack with a layer of HfO₂, less this stack's.", "check_against_measurements": "This method missed its check: for six elements, differences between mean shifts were 0.32 V off, where 0.25 was allowed and predicting no change gives 0.44. That supports a large change's direction, and not its size. The other quantities are unchecked. No measured shift was compared for Na.", "limits": "There is no silicon channel, gate metal or fixed charge, and the layer was put at the interface by hand. The potentials have no explicit long-range electrostatics. PET-MAD's energies favour large dipoles more than r²SCAN's do, so it probably exaggerates differences between layers. The slab's free faces can set its gap. The melt's height is fixed by an assumed volume for each oxide, which the added thickness mostly repeats.", "note": "This is one small glass. Its step scatters from glass to glass by 0.6 to 1.2 V, depending on the layer, so only the mean of many is a prediction. A state's shares are as the DFT code divides it among the atoms, and another division would give other shares.", "zero_of_the_shifts": "The blank only adds HfO₂ to HfO₂, which should shift nothing, yet its vacuum step lies 0.26 ± 0.05 V from that of the stack with no layer, for an unknown cause. So the zero of these shifts is unsure by about that much, and those from the blank were mostly more negative than the measured ones.", "threshold_shift_of_all_cells_V": {"mean": -1.167, "standard_error": 0.083, "cells": 125, "mean_from_the_stack_with_no_layer": -0.897}, "r2SCAN": {"vacuum_step_hafnia_less_silica_eV": 1.835, "slab_gap_eV": 1.624, "highest_filled_state_shares": {"O": 0.96, "Si": 0.0, "Hf": 0.04, "La": 0.0, "Na": 0.0}, "lowest_empty_state_shares": {"O": 0.58, "Si": 0.41, "Hf": 0.0, "La": 0.01, "Na": 0.01}, "threshold_shift_V": -2.631, "largest_force_left_eV_per_angstrom": 0.059, "dopants": {"La": {"effective_coordination_number": 5.42, "oxygen_bond_angstrom": 2.421, "share_of_its_oxygens_on_Si": 0.67, "share_of_its_oxygens_on_Hf": 0.57}, "Na": {"effective_coordination_number": 5.74, "oxygen_bond_angstrom": 2.491, "share_of_its_oxygens_on_Si": 0.52, "share_of_its_oxygens_on_Hf": 0.63}}, "Si_O_Si_bridges": 39, "oxygens_on_one_Si": 17, "O_O_bonds": 0}, "structure_from_the_learned_potentials": {"cell_angstrom": [10.5, 10.5, 29.0], "elements": "O Si O O Si O O O Si O O O Si Si O O Si O O Si Si Si O O O O O O O Si Si O O Si O Si Si O Si O O O O O O O Si O O Si O Si O Si O Si O O O Si O O O Si O O Si Si O O O O O O Hf O O Hf O Hf O Hf O O Hf O O O O O O Hf O O Hf Hf O O Hf O Hf O O O O O O Hf Hf Hf O Hf O Hf Hf O Hf O O O O Hf O O O Hf Hf O O Hf O O O Hf O O Hf O O O Hf O O O O O O La Na Na O Na O La Na La La O O O", "tags": "1110100111100111100000000110110111001101000010001111101001101001000010112221222212112121221121211111221121111122211211221122122112221211122212211111111111111111", "positions_angstrom": [[0.936, 9.689, 12.012], [5.851, 10.23, 13.616], [5.967, 6.14, 9.218], [5.727, 4.44, 7.414], [2.313, 9.848, 12.933], [9.86, 3.636, 6.014], [4.069, 10.345, 7.752], [7.292, 8.003, 10.525], [4.95, 2.612, 17.277], [6.664, 3.731, 9.713], [3.104, 8.41, 12.974], [3.89, 1.062, 5.41], [5.192, 7.603, 6.198], [6.071, 2.453, 10.546], [0.834, 5.184, 10.178], [3.151, 5.938, 9.371], [1.533, 6.373, 9.428], [2.062, 2.992, 5.763], [9.553, 6.292, 6.172], [6.739, 4.906, 8.571], [4.602, 10.347, 6.207], [10.162, 10.208, 6.64], [0.714, 2.523, 7.95], [4.682, 3.587, 5.326], [3.867, 2.398, 7.668], [5.964, 9.724, 12.014], [2.09, 2.902, 11.792], [0.279, 1.008, 5.842], [9.87, 1.903, 10.367], [8.402, 8.572, 9.498], [3.622, 2.554, 6.049], [10.456, 7.242, 12.234], [4.621, 2.631, 11.29], [5.834, 8.265, 11.221], [6.201, 0.14, 6.375], [4.479, 6.776, 9.042], [0.324, 8.376, 11.227], [8.431, 4.982, 12.214], [4.22, 1.172, 8.694], [2.987, 1.342, 9.745], [7.399, 4.626, 5.438], [4.439, 8.884, 5.5], [8.222, 4.952, 7.885], [5.248, 6.187, 5.403], [5.671, 1.316, 9.402], [1.017, 6.368, 7.879], [5.783, 4.693, 5.821], [9.318, 7.638, 8.508], [1.339, 7.87, 10.039], [8.991, 6.045, 15.812], [3.19, 0.426, 12.106], [3.153, 1.841, 11.338], [1.514, 2.614, 15.668], [8.778, 4.847, 6.338], [7.152, 2.11, 11.712], [7.301, 9.563, 6.877], [8.658, 9.953, 6.099], [6.065, 1.456, 16.882], [1.87, 10.324, 14.374], [10.303, 7.266, 7.263], [4.192, 6.528, 14.669], [10.142, 0.188, 8.194], [4.367, 7.405, 7.568], [4.427, 7.706, 13.622], [7.586, 9.566, 8.48], [0.325, 8.695, 6.609], [10.347, 1.604, 8.961], [0.586, 2.57, 6.334], [5.758, 4.289, 13.567], [6.732, 8.081, 6.475], [9.519, 9.197, 10.533], [4.673, 8.063, 10.079], [8.73, 9.364, 21.66], [5.231, 6.641, 21.859], [1.732, 8.115, 23.245], [6.874, 0.124, 19.98], [3.473, 1.719, 23.669], [10.478, 0.279, 22.139], [5.224, 4.112, 21.662], [10.478, 5.528, 22.146], [5.273, 8.879, 14.424], [5.233, 8.114, 23.249], [3.521, 5.173, 20.057], [5.348, 3.496, 18.559], [6.979, 0.277, 22.146], [10.028, 8.345, 19.069], [6.977, 1.717, 23.674], [4.862, 0.876, 14.073], [10.481, 9.41, 23.612], [1.729, 6.64, 21.857], [10.419, 5.711, 19.993], [8.801, 6.682, 19.289], [1.727, 1.391, 21.853], [7.384, 8.242, 19.138], [8.725, 2.864, 23.25], [1.57, 9.456, 19.525], [3.481, 10.247, 19.921], [8.898, 5.987, 17.455], [7.525, 3.604, 13.139], [3.515, 1.861, 17.559], [1.725, 2.863, 23.246], [6.984, 9.41, 23.622], [9.468, 7.534, 15.436], [4.916, 9.15, 17.51], [3.48, 6.971, 23.669], [1.459, 0.041, 17.748], [7.926, 2.853, 15.042], [5.358, 5.425, 19.187], [10.114, 2.861, 15.132], [3.519, 7.327, 17.476], [10.477, 1.716, 23.67], [3.479, 5.528, 22.144], [8.73, 6.641, 21.858], [1.289, 2.057, 17.551], [1.737, 5.328, 19.195], [8.728, 1.394, 21.856], [8.671, 9.869, 19.342], [9.693, 0.703, 14.842], [3.483, 9.413, 23.62], [10.482, 6.968, 23.673], [2.506, 5.614, 17.422], [7.901, 1.072, 16.046], [5.236, 9.362, 21.664], [5.229, 1.39, 21.86], [7.138, 5.628, 19.976], [8.732, 8.114, 23.246], [6.978, 5.526, 22.147], [1.48, 3.385, 18.922], [8.524, 10.145, 17.321], [3.478, 0.277, 22.143], [6.968, 4.159, 23.623], [1.735, 9.362, 21.659], [9.731, 2.156, 17.007], [5.225, 2.865, 23.248], [4.7, 7.381, 19.339], [5.317, 6.087, 17.241], [5.359, 9.244, 19.489], [8.719, 4.114, 21.665], [6.982, 6.967, 23.674], [1.725, 4.112, 21.663], [5.567, 5.221, 15.332], [10.47, 4.159, 23.619], [3.474, 4.162, 23.62], [7.449, 5.833, 15.291], [10.463, 0.202, 20.017], [7.333, 0.032, 14.227], [4.748, 3.542, 15.969], [3.737, 10.48, 16.044], [3.856, 2.918, 13.921], [6.948, 8.114, 16.714], [2.531, 8.468, 16.224], [3.621, 2.718, 20.022], [2.117, 7.639, 18.958], [0.118, 4.921, 12.357], [2.364, 3.688, 9.472], [0.266, 9.249, 15.984], [9.222, 0.614, 12.574], [9.693, 2.747, 13.113], [9.948, 4.896, 15.12], [5.416, 7.229, 12.405]]}, "structure_after_r2SCAN": {"cell_angstrom": [10.5, 10.5, 29.0], "elements": "O Si O O Si O O O Si O O O Si Si O O Si O O Si Si Si O O O O O O O Si Si O O Si O Si Si O Si O O O O O O O Si O O Si O Si O Si O Si O O O Si O O O Si O O Si Si O O O O O O Hf O O Hf O Hf O Hf O O Hf O O O O O O Hf O O Hf Hf O O Hf O Hf O O O O O O Hf Hf Hf O Hf O Hf Hf O Hf O O O O Hf O O O Hf Hf O O Hf O O O Hf O O Hf O O O Hf O O O O O O La Na Na O Na O La Na La La O O O", "tags": "1110100111100111100000000110110111001101000010001111101001101001000010112221222212112121221121211111221121111122211211221122122112221211122212211111111111111111", "positions_angstrom": [[0.969, 9.623, 11.993], [5.855, 10.045, 13.63], [5.967, 6.145, 9.191], [5.727, 4.44, 7.414], [2.356, 9.738, 12.903], [9.86, 3.636, 6.014], [4.069, 10.345, 7.752], [7.3, 7.95, 10.484], [5.017, 2.31, 17.186], [6.65, 3.729, 9.702], [3.166, 8.301, 12.862], [3.89, 1.062, 5.41], [5.192, 7.603, 6.198], [6.072, 2.452, 10.56], [0.876, 5.117, 10.146], [3.161, 5.924, 9.348], [1.539, 6.338, 9.422], [2.062, 2.992, 5.763], [9.553, 6.292, 6.172], [6.739, 4.906, 8.571], [4.602, 10.347, 6.207], [10.162, 10.208, 6.64], [0.714, 2.523, 7.95], [4.682, 3.587, 5.326], [3.867, 2.398, 7.668], [5.985, 9.623, 12.006], [2.085, 2.827, 11.812], [0.279, 1.008, 5.842], [9.825, 1.894, 10.348], [8.406, 8.562, 9.496], [3.622, 2.554, 6.049], [10.48, 7.172, 12.196], [4.59, 2.607, 11.231], [5.848, 8.195, 11.195], [6.201, 0.14, 6.375], [4.479, 6.776, 9.042], [0.339, 8.33, 11.217], [8.468, 4.901, 12.175], [4.22, 1.172, 8.694], [2.974, 1.306, 9.731], [7.399, 4.626, 5.438], [4.439, 8.884, 5.5], [8.222, 4.952, 7.885], [5.248, 6.187, 5.403], [5.682, 1.326, 9.375], [1.017, 6.368, 7.879], [5.783, 4.693, 5.821], [9.318, 7.638, 8.508], [1.344, 7.838, 10.014], [8.951, 5.689, 15.685], [3.201, 0.358, 12.087], [3.155, 1.778, 11.337], [1.594, 2.374, 15.578], [8.778, 4.847, 6.338], [7.143, 2.096, 11.717], [7.301, 9.563, 6.877], [8.658, 9.953, 6.099], [6.131, 1.157, 16.806], [1.934, 10.099, 14.378], [10.303, 7.266, 7.263], [4.163, 6.299, 14.517], [10.142, 0.188, 8.194], [4.367, 7.405, 7.568], [4.444, 7.523, 13.534], [7.586, 9.566, 8.48], [0.325, 8.695, 6.609], [10.347, 1.604, 8.961], [0.586, 2.57, 6.334], [5.678, 4.034, 13.445], [6.732, 8.081, 6.475], [9.527, 9.163, 10.531], [4.675, 8.067, 10.054], [8.802, 8.924, 21.531], [5.303, 6.201, 21.73], [1.804, 7.676, 23.116], [6.946, -0.277, 19.844], [3.545, 1.28, 23.539], [10.55, -0.161, 22.009], [5.296, 3.672, 21.533], [10.55, 5.088, 22.016], [5.32, 8.638, 14.373], [5.305, 7.675, 23.12], [3.598, 4.782, 19.927], [5.43, 3.178, 18.459], [7.051, -0.163, 22.017], [10.076, 7.935, 18.83], [7.049, 1.277, 23.545], [4.819, 0.636, 14.09], [10.553, 8.971, 23.483], [1.801, 6.201, 21.728], [10.478, 5.322, 19.841], [8.855, 6.262, 19.151], [1.8, 0.952, 21.724], [7.439, 7.839, 19.028], [8.797, 2.424, 23.12], [1.646, 9.07, 19.409], [3.548, 9.842, 19.773], [8.808, 5.542, 17.305], [7.559, 3.605, 13.239], [3.576, 1.569, 17.47], [1.797, 2.423, 23.117], [7.056, 8.971, 23.493], [9.292, 7.234, 15.4], [4.983, 8.767, 17.397], [3.553, 6.531, 23.539], [1.53, -0.29, 17.63], [8.006, 2.574, 14.992], [5.429, 5.098, 19.078], [10.2, 2.579, 15.046], [3.573, 6.984, 17.365], [10.55, 1.276, 23.541], [3.551, 5.088, 22.014], [8.802, 6.202, 21.729], [1.364, 1.739, 17.454], [1.825, 5.0, 19.083], [8.8, 0.954, 21.727], [8.742, 9.451, 19.24], [9.751, 0.455, 14.703], [3.555, 8.973, 23.491], [10.554, 6.529, 23.544], [2.634, 5.238, 17.3], [7.982, 0.822, 16.022], [5.308, 8.922, 21.534], [5.301, 0.95, 21.731], [7.211, 5.224, 19.85], [8.804, 7.675, 23.117], [7.05, 5.087, 22.018], [1.523, 3.058, 18.802], [8.611, 9.831, 17.217], [3.55, -0.162, 22.014], [7.041, 3.719, 23.494], [1.807, 8.922, 21.53], [9.807, 1.847, 16.903], [5.297, 2.425, 23.119], [4.73, 7.014, 19.225], [5.426, 5.798, 17.098], [5.434, 8.857, 19.391], [8.792, 3.674, 21.536], [7.055, 6.527, 23.545], [1.798, 3.672, 21.534], [5.508, 4.955, 15.22], [10.543, 3.719, 23.49], [3.546, 3.722, 23.491], [7.49, 5.28, 14.993], [10.534, -0.232, 19.891], [7.341, -0.171, 14.207], [4.802, 3.26, 15.892], [3.756, 10.142, 16.058], [3.61, 2.61, 14.082], [7.077, 7.855, 16.644], [2.516, 8.114, 16.144], [3.719, 2.372, 19.937], [2.167, 7.245, 18.846], [0.131, 4.808, 12.334], [2.495, 3.69, 9.573], [0.264, 8.911, 15.913], [9.098, 0.539, 12.512], [9.725, 2.626, 13.043], [10.024, 4.645, 14.998], [5.439, 7.082, 12.304]]}, "run_times": ["melt and quench of 2 cells with the learned potential PET-MAD, 64 runs (160 atoms): 2,275 to 6,032 s each on 4 vCPUs (AMD EPYC, Intel Xeon).", "r²SCAN relaxation, 125 runs (160 atoms): 146 to 963 s each on 16 vCPUs (AMD EPYC, Intel Xeon).", "HSE06 single point, 4 runs (160 atoms): 442 to 851 s each on 16 vCPUs (AMD EPYC, Intel Xeon)."]}